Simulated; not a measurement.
{"material": "amorphous MgSiO₃ on monolayer MoS₂", "family": "amorphous insulators on monolayer channels", "design": {"channel": "MoS2", "host": "Si", "guest": "Mg", "share": 0.5, "nitrogen": 0}, "what": "one periodic stack of amorphous MgSiO₃ and monolayer MoS₂, with two interfaces", "formula": "Mg27Mo12H8O85S24Si27", "method": "A stack is periodic, with one perfect trigonal prismatic sheet of 12 formula units between the two faces of a film of the insulator. The film was melted and quenched alone by the learned potential PET-MAD, with every mass set to 25 u, and four hydrogens on each face, which extra anions balance (two H₂O in an oxide). Restraints kept it within 21 Å, the anions apart, and each hydrogen on an anion near its face. That potential, with D3's dispersion, laid the sheet on the film and set the stack's height. Then r²SCAN+rVV10 relaxed its atoms for up to about eight steps at Γ, and r²SCAN at one other k-point lined up the sheet and the film's middle by the potentials at their atoms. The insulator's edges are medians over 6 cells of the glass alone, which PET-MAD quenched and r²SCAN relaxed. They are from PBE0 with 1/ε∞ of exact exchange, in one snapshot of PET-MAD's zero-point and 300 K vibrations. The sheet is cut from the 2H crystal, as r²SCAN+rVV10 relaxes that. Its edges are the free sheet's in HSE06, each moved as spin–orbit coupling moves r²SCAN's. The code is our DFT code, but for the crystal, the spin–orbit shifts and the glass's ε∞, which are VASP's.", "check_against_measurements": {"summary": "This method failed its check, against 20 barriers for holes by photoemission on MoS₂ and WS₂ of one or more layers. A change of insulator was 1.31 eV off (root mean square), where 0.5 was allowed and predicting no change gives 1.28. The values were 1.0 eV off, and the worst, one each of TiO₂ and ZnO, 2.5 eV. Three changes of channel on silica were 0.95 eV off, against 0.57. Six conduction edges by internal photoemission were from 0.4 eV too low to 1.4 eV too high. These figures are from before hydrogen was tethered to the anions in the melt. The channel's gap, which the barrier for electrons subtracts, is unchecked, as are the density, the permittivity and the bonds.", "properties": {}}, "caveats": ["The barriers rest on the dipoles of the film's faces, which the potential and the assumed amount of hydrogen set, and the standard errors leave that out. The potential feels no long-range field, and nothing keeps a film unpolarised. So a stack's barriers are for the film's middle, between faces whose own can differ by 2 eV. An insulator that is grown on a sheet may meet it quite differently, and its screening of the sheet's gap isn't included.", "A stack has a gap if r²SCAN gives it over 0.3 eV at its one k-point. The others are averaged in, and the mean is unsound if they are the majority.", "By our own rule, a cell is partly crystallised if its cations' strongest Bragg peak is over half a perfect crystal's. Glassy ones have 0.15 to 0.4 of it, and some lie between.", "The hybrid's gaps of these glasses can miss those of real films by about 2 eV either way. Silica's is 9.9 eV against a measured 8.9 (Afanas'ev and Stesmans, 2000).", "The quick quench leaves defects in some films, such as molecules of water, or silicon with under four anions."], "against_photoemission": "This very pair wasn't compared. In the check's SiO₂ on monolayer MoS₂, the insulator's conduction edge over the channel's valence edge is 1.41 eV above one group's measured value. In the check's SiO₂ on multilayer MoS₂, the insulator's conduction edge over the channel's valence edge is 0.97 eV above one group's measured value. This design may miss by another amount.", "this_stack": {"electron_barrier_ev": 3.403, "hole_barrier_ev": 2.369, "r2scan_gap_at_one_k_point_ev": 1.65}, "mean_of_all_stacks": {"electron_barrier_ev": 2.913, "hole_barrier_ev": 2.859, "percent_with_a_gap": 100.0}, "partly_crystallised": false, "strongest_bragg_peak_of_the_cations": 0.153, "closest_pair_across_without_hydrogen": {"atoms": "S–O", "angstrom": 2.81}, "hydrogens_on_no_anion": 0, "oxygens_with_two_or_more_hydrogens": 1, "silicons_with_under_four_anions": 0, "quench_ps": 14.1, "structure_from_learned_potential": {"lattice_angstrom": [[11.0, 0.0, 0.0], [-5.5, 9.526, 0.0], [0.0, 0.0, 26.53]], "sites_fractional": [["Mo", 0.1758, 0.6626, 0.0461], ["S", 0.8439, 0.3297, 0.9871], ["S", 0.8419, 0.3297, 0.1045], ["Mo", 0.3432, 0.9958, 0.0455], ["S", 0.0104, 0.6633, 0.9872], ["S", 0.0093, 0.6628, 0.1046], ["Mo", 0.1754, 0.1622, 0.0462], ["S", 0.8438, 0.8308, 0.9875], ["S", 0.8427, 0.8284, 0.1048], ["Mo", 0.3425, 0.4963, 0.0456], ["S", 0.0063, 0.1605, 0.9889], ["S", 0.0094, 0.1629, 0.1054], ["Mo", 0.51, 0.83, 0.0461], ["S", 0.175, 0.4958, 0.9875], ["S", 0.1768, 0.497, 0.1047], ["Mo", 0.509, 0.3282, 0.0449], ["S", 0.1755, 0.996, 0.9874], ["S", 0.1764, 0.9958, 0.1045], ["Mo", 0.6766, 0.6637, 0.0454], ["S", 0.3416, 0.3288, 0.9871], ["S", 0.3437, 0.3305, 0.1039], ["Mo", 0.8417, 0.9951, 0.0469], ["S", 0.5093, 0.6633, 0.9871], ["S", 0.5097, 0.663, 0.1042], ["Mo", 0.677, 0.1628, 0.0453], ["S", 0.3433, 0.8286, 0.9879], ["S", 0.3431, 0.83, 0.1045], ["Mo", 0.8445, 0.4963, 0.0455], ["S", 0.51, 0.162, 0.9864], ["S", 0.511, 0.1629, 0.1032], ["Mo", 0.0093, 0.8287, 0.046], ["S", 0.6771, 0.4964, 0.9868], ["S", 0.6761, 0.4955, 0.1026], ["Mo", 0.0089, 0.3293, 0.0464], ["S", 0.677, 0.9958, 0.9875], ["S", 0.6754, 0.997, 0.1047], ["O", 0.0852, 0.2187, 0.6208], ["O", 0.0031, 0.9121, 0.7435], ["O", 0.3852, 0.5587, 0.6263], ["O", 0.4133, 0.2115, 0.203], ["Mg", 0.1815, 0.9571, 0.4643], ["Si", 0.7601, 0.9397, 0.3193], ["Mg", 0.8156, 0.7401, 0.4148], ["O", 0.3482, 0.1388, 0.4542], ["Si", 0.7071, 0.8615, 0.662], ["O", 0.8442, 0.1921, 0.6423], ["O", 0.7867, 0.8727, 0.2669], ["Mg", 0.716, 0.3347, 0.5327], ["Mg", 0.0061, 0.5954, 0.6595], ["O", 0.249, 0.5375, 0.4286], ["O", 0.7479, 0.328, 0.3652], ["O", 0.3291, 0.3116, 0.7485], ["Mg", 0.2142, 0.4984, 0.5747], ["O", 0.2565, 0.1259, 0.5967], ["O", 0.5211, 0.2351, 0.7592], ["Si", 0.8738, 0.8079, 0.2965], ["O", 0.767, 0.1576, 0.7791], ["Mg", 0.934, 0.2945, 0.293], ["O", 0.1637, 0.3687, 0.8034], ["Si", 0.1658, 0.1923, 0.5741], ["O", 0.0659, 0.4377, 0.5186], ["O", 0.6474, 0.3491, 0.4538], ["O", 0.7987, 0.2206, 0.5068], ["Si", 0.1726, 0.0155, 0.3265], ["O", 0.6224, 0.5135, 0.2151], ["O", 0.3685, 0.9281, 0.6012], ["Mg", 0.6758, 0.0245, 0.4907], ["O", 0.9233, 0.2822, 0.8569], ["O", 0.7689, 0.9208, 0.5132], ["O", 0.62, 0.4969, 0.7407], ["Si", 0.8006, 0.2797, 0.8204], ["O", 0.3699, 0.0942, 0.8331], ["O", 0.5963, 0.6275, 0.4012], ["O", 0.1376, 0.2678, 0.8942], ["O", 0.996, 0.1014, 0.8158], ["Mg", 0.5562, 0.5425, 0.6392], ["Mg", 0.6089, 0.7617, 0.5534], ["Mg", 0.9196, 0.8067, 0.6766], ["O", 0.3036, 0.8417, 0.8707], ["O", 0.6682, 0.9191, 0.7127], ["Si", 0.4749, 0.2815, 0.4738], ["O", 0.8975, 0.4403, 0.2755], ["O", 0.0702, 0.3627, 0.3522], ["Si", 0.0496, 0.2512, 0.8424], ["O", 0.6777, 0.8121, 0.8032], ["Mg", 0.3689, 0.7248, 0.4665], ["Si", 0.7879, 0.6395, 0.5381], ["O", 0.6417, 0.2216, 0.8465], ["O", 0.3898, 0.8351, 0.3938], ["O", 0.4944, 0.661, 0.4924], ["Si", 0.5847, 0.248, 0.3452], ["Si", 0.2222, 0.7864, 0.3885], ["Si", 0.9219, 0.9345, 0.5099], ["O", 0.3106, 0.0876, 0.2906], ["O", 0.0428, 0.9022, 0.2912], ["O", 0.0734, 0.2809, 0.2521], ["Mg", 0.0689, 0.6263, 0.508], ["O", 0.5242, 0.0818, 0.3526], ["O", 0.0287, 0.7675, 0.6317], ["Si", 0.734, 0.2491, 0.6507], ["O", 0.1722, 0.8505, 0.792], ["Si", 0.2956, 0.5924, 0.668], ["O", 0.0516, 0.0736, 0.5349], ["Si", 0.0138, 0.784, 0.7701], ["Mg", 0.9428, 0.5696, 0.3302], ["O", 0.5128, 0.2869, 0.5324], ["O", 0.4396, 0.4123, 0.4611], ["O", 0.5841, 0.2735, 0.2819], ["Mg", 0.2255, 0.3796, 0.475], ["O", 0.8762, 0.9675, 0.647], ["O", 0.9901, 0.1519, 0.7164], ["Si", 0.7851, 0.4246, 0.4168], ["O", 0.1619, 0.7554, 0.4444], ["O", 0.3872, 0.7458, 0.6937], ["Mg", 0.1716, 0.9199, 0.5972], ["O", 0.8283, 0.6463, 0.2929], ["Mg", 0.7975, 0.4858, 0.7393], ["Si", 0.4884, 0.3454, 0.7258], ["O", 0.7078, 0.7172, 0.6718], ["Si", 0.5563, 0.5826, 0.4591], ["O", 0.4017, 0.3648, 0.2771], ["Mg", 0.8267, 0.0169, 0.7676], ["O", 0.4286, 0.5802, 0.783], ["O", 0.6585, 0.6086, 0.5743], ["Si", 0.4216, 0.2334, 0.2635], ["O", 0.7159, 0.63, 0.4807], ["O", 0.8558, 0.1047, 0.3279], ["O", 0.1925, 0.9089, 0.3666], ["O", 0.9179, 0.4236, 0.4431], ["O", 0.659, 0.0038, 0.4195], ["O", 0.8912, 0.6993, 0.8139], ["O", 0.4436, 0.9254, 0.7828], ["O", 0.2451, 0.3411, 0.5451], ["O", 0.0233, 0.2457, 0.4516], ["O", 0.8199, 0.4036, 0.6775], ["O", 0.5045, 0.3216, 0.367], ["O", 0.8465, 0.4323, 0.8], ["O", 0.6666, 0.2633, 0.5991], ["O", 0.3266, 0.512, 0.3371], ["O", 0.9666, 0.6674, 0.7253], ["O", 0.8303, 0.8541, 0.3523], ["O", 0.4844, 0.3393, 0.665], ["O", 0.5939, 0.1193, 0.6777], ["Mg", 0.5874, 0.0918, 0.7485], ["O", 0.1443, 0.1357, 0.3486], ["Si", 0.3386, 0.8597, 0.5452], ["O", 0.8501, 0.5833, 0.3955], ["O", 0.2676, 0.6876, 0.5371], ["Mg", 0.4996, 0.7807, 0.7595], ["Si", 0.3263, 0.9296, 0.8188], ["Mg", 0.115, 0.1189, 0.7571], ["Mg", 0.4842, 0.4819, 0.3507], ["Si", 0.9521, 0.1406, 0.6582], ["Si", 0.2033, 0.5128, 0.3698], ["O", 0.207, 0.8819, 0.528], ["O", 0.2367, 0.4742, 0.7128], ["Mg", 0.9986, 0.169, 0.3833], ["Si", 0.5503, 0.9596, 0.3755], ["Mg", 0.2141, 0.3234, 0.3019], ["Mg", 0.7496, 0.465, 0.2535], ["Mg", 0.6042, 0.5829, 0.8043], ["Mg", 0.4657, 0.2174, 0.6028], ["O", 0.1565, 0.5642, 0.6367], ["Si", 0.2916, 0.441, 0.7641], ["O", 0.9729, 0.9128, 0.4539], ["Mg", 0.4923, 0.9196, 0.6518], ["O", 0.611, 0.8589, 0.6153], ["O", 0.91, 0.803, 0.5431], ["O", 0.8608, 0.5441, 0.5344], ["O", 0.4751, 0.9136, 0.5088], ["Si", 0.5165, 0.2474, 0.8249], ["O", 0.597, 0.8888, 0.3298], ["O", 0.1535, 0.6379, 0.3547], ["O", 0.5272, 0.392, 0.838], ["Si", 0.9489, 0.3214, 0.4813], ["H", 0.3957, 0.1227, 0.1898], ["H", 0.0742, 0.2649, 0.2167], ["H", 0.6059, 0.4961, 0.1791], ["H", 0.5302, 0.4774, 0.2315], ["H", 0.8884, 0.6108, 0.8228], ["H", 0.3729, 0.8849, 0.8968], ["H", 0.1506, 0.1896, 0.9014], ["H", 0.6837, 0.8382, 0.8381]]}, "structure_after_r2scan": {"lattice_angstrom": [[11.0, 0.0, 0.0], [-5.5, 9.526, 0.0], [0.0, 0.0, 26.53]], "sites_fractional": [["Mo", 0.1192, 0.5728, 0.0424], ["S", 0.7864, 0.2389, 0.9822], ["S", 0.786, 0.2391, 0.1001], ["Mo", 0.2856, 0.9052, 0.0412], ["S", 0.9538, 0.5725, 0.9824], ["S", 0.9515, 0.5727, 0.1004], ["Mo", 0.1187, 0.0721, 0.0408], ["S", 0.7862, 0.7395, 0.982], ["S", 0.7857, 0.739, 0.0998], ["Mo", 0.2858, 0.4059, 0.0412], ["S", 0.952, 0.0726, 0.9821], ["S", 0.9528, 0.0721, 0.1], ["Mo", 0.4527, 0.739, 0.0416], ["S", 0.1188, 0.4082, 0.9834], ["S", 0.1195, 0.405, 0.1007], ["Mo", 0.452, 0.2382, 0.0409], ["S", 0.1195, 0.9053, 0.982], ["S", 0.1188, 0.9057, 0.0998], ["Mo", 0.6193, 0.5727, 0.0407], ["S", 0.2866, 0.2391, 0.9825], ["S", 0.285, 0.2384, 0.0996], ["Mo", 0.7861, 0.9059, 0.0412], ["S", 0.4521, 0.5727, 0.9822], ["S", 0.4531, 0.5721, 0.1001], ["Mo", 0.6195, 0.0725, 0.0412], ["S", 0.2853, 0.7375, 0.9831], ["S", 0.2867, 0.74, 0.1008], ["Mo", 0.7867, 0.4057, 0.0409], ["S", 0.4524, 0.0714, 0.9822], ["S", 0.4522, 0.072, 0.0999], ["Mo", 0.9524, 0.739, 0.041], ["S", 0.6195, 0.4054, 0.9819], ["S", 0.6189, 0.4049, 0.0987], ["Mo", 0.9527, 0.239, 0.0414], ["S", 0.6189, 0.9055, 0.9823], ["S", 0.6199, 0.9062, 0.1001], ["O", 0.0948, 0.2386, 0.6221], ["O", 0.0113, 0.9308, 0.7459], ["O", 0.3941, 0.5767, 0.6293], ["O", 0.4416, 0.2421, 0.2032], ["Mg", 0.1958, 0.9806, 0.466], ["Si", 0.7766, 0.9633, 0.3193], ["Mg", 0.8305, 0.7641, 0.416], ["O", 0.3624, 0.1618, 0.4546], ["Si", 0.7168, 0.8813, 0.664], ["O", 0.8538, 0.2118, 0.6437], ["O", 0.8013, 0.8943, 0.2671], ["Mg", 0.7284, 0.3564, 0.5342], ["Mg", 0.0164, 0.6152, 0.6621], ["O", 0.2625, 0.5597, 0.4302], ["O", 0.7637, 0.3508, 0.3674], ["O", 0.3413, 0.3328, 0.7498], ["Mg", 0.2263, 0.5195, 0.5769], ["O", 0.2685, 0.147, 0.5991], ["O", 0.5346, 0.2581, 0.7614], ["Si", 0.8895, 0.8309, 0.2968], ["O", 0.7748, 0.1765, 0.782], ["Mg", 0.9546, 0.3191, 0.2929], ["O", 0.1731, 0.3811, 0.8055], ["Si", 0.1786, 0.2138, 0.5761], ["O", 0.08, 0.4568, 0.5199], ["O", 0.6617, 0.3728, 0.4552], ["O", 0.8106, 0.2424, 0.5073], ["Si", 0.1901, 0.0386, 0.3253], ["O", 0.6545, 0.5321, 0.206], ["O", 0.3794, 0.9468, 0.6029], ["Mg", 0.6883, 0.0458, 0.4913], ["O", 0.931, 0.2976, 0.8602], ["O", 0.783, 0.9439, 0.5147], ["O", 0.6318, 0.5186, 0.7438], ["Si", 0.8087, 0.2974, 0.8237], ["O", 0.377, 0.1159, 0.8337], ["O", 0.6122, 0.6507, 0.4022], ["O", 0.1418, 0.2768, 0.8961], ["O", 0.9996, 0.1161, 0.8172], ["Mg", 0.5672, 0.564, 0.6406], ["Mg", 0.6223, 0.7854, 0.5546], ["Mg", 0.9296, 0.8264, 0.6788], ["O", 0.3201, 0.8696, 0.8736], ["O", 0.6768, 0.9388, 0.7146], ["Si", 0.4886, 0.3044, 0.475], ["O", 0.9146, 0.4634, 0.2772], ["O", 0.0874, 0.3853, 0.3533], ["Si", 0.0553, 0.265, 0.8444], ["O", 0.6847, 0.8305, 0.8053], ["Mg", 0.3823, 0.7474, 0.4678], ["Si", 0.8016, 0.6623, 0.5397], ["O", 0.6494, 0.2408, 0.8496], ["O", 0.4064, 0.8574, 0.3938], ["O", 0.5091, 0.6844, 0.4933], ["Si", 0.6015, 0.2708, 0.3465], ["Si", 0.2393, 0.8104, 0.3886], ["Si", 0.9358, 0.9573, 0.5112], ["O", 0.327, 0.1114, 0.2887], ["O", 0.0581, 0.9253, 0.2906], ["O", 0.0961, 0.3093, 0.2517], ["Mg", 0.0803, 0.6439, 0.5078], ["O", 0.5408, 0.1046, 0.3536], ["O", 0.0394, 0.7876, 0.6341], ["Si", 0.7446, 0.2698, 0.6525], ["O", 0.18, 0.8693, 0.7956], ["Si", 0.3036, 0.6105, 0.6705], ["O", 0.0662, 0.0963, 0.5361], ["Si", 0.0219, 0.8035, 0.7731], ["Mg", 0.9583, 0.592, 0.3317], ["O", 0.5244, 0.307, 0.5336], ["O", 0.4541, 0.4354, 0.4625], ["O", 0.6032, 0.2966, 0.2833], ["Mg", 0.2379, 0.4022, 0.4774], ["O", 0.8856, 0.9875, 0.6488], ["O", 0.9996, 0.1717, 0.718], ["Si", 0.8, 0.4487, 0.4186], ["O", 0.1793, 0.7811, 0.4446], ["O", 0.3949, 0.764, 0.6961], ["Mg", 0.1819, 0.9394, 0.5988], ["O", 0.8411, 0.6684, 0.2934], ["Mg", 0.808, 0.504, 0.7426], ["Si", 0.5011, 0.3678, 0.7278], ["O", 0.7178, 0.7373, 0.6742], ["Si", 0.571, 0.6056, 0.4602], ["O", 0.424, 0.3917, 0.2784], ["Mg", 0.8336, 0.0347, 0.7693], ["O", 0.4354, 0.5984, 0.7854], ["O", 0.6719, 0.6316, 0.5759], ["Si", 0.4425, 0.2602, 0.2641], ["O", 0.7303, 0.6529, 0.4821], ["O", 0.8744, 0.1283, 0.3272], ["O", 0.2099, 0.931, 0.3648], ["O", 0.9336, 0.4494, 0.4454], ["O", 0.6757, 0.0233, 0.4199], ["O", 0.8998, 0.7205, 0.8172], ["O", 0.452, 0.9469, 0.7843], ["O", 0.2594, 0.3628, 0.5473], ["O", 0.036, 0.2671, 0.4522], ["O", 0.8299, 0.4223, 0.6806], ["O", 0.5197, 0.3435, 0.3678], ["O", 0.856, 0.4509, 0.8039], ["O", 0.6799, 0.287, 0.6008], ["O", 0.3443, 0.5367, 0.3387], ["O", 0.9771, 0.6864, 0.7287], ["O", 0.847, 0.878, 0.3526], ["O", 0.499, 0.362, 0.667], ["O", 0.6035, 0.1395, 0.679], ["Mg", 0.5977, 0.1123, 0.7498], ["O", 0.1621, 0.1589, 0.3477], ["Si", 0.3508, 0.8812, 0.5464], ["O", 0.8652, 0.6069, 0.3966], ["O", 0.279, 0.7089, 0.538], ["Mg", 0.507, 0.7997, 0.7614], ["Si", 0.3357, 0.9518, 0.8206], ["Mg", 0.1227, 0.1376, 0.7594], ["Mg", 0.5025, 0.5058, 0.3511], ["Si", 0.962, 0.1606, 0.6597], ["Si", 0.2195, 0.5357, 0.3712], ["O", 0.2209, 0.9056, 0.5293], ["O", 0.2425, 0.4921, 0.7153], ["Mg", 0.0151, 0.1908, 0.3838], ["Si", 0.5669, 0.9817, 0.3759], ["Mg", 0.2341, 0.3492, 0.3025], ["Mg", 0.7667, 0.4873, 0.2545], ["Mg", 0.6121, 0.6035, 0.8069], ["Mg", 0.4782, 0.2393, 0.6046], ["O", 0.1657, 0.5833, 0.6386], ["Si", 0.2999, 0.4586, 0.7658], ["O", 0.9868, 0.9359, 0.4551], ["Mg", 0.501, 0.9378, 0.6538], ["O", 0.6202, 0.8773, 0.6173], ["O", 0.9242, 0.8258, 0.5444], ["O", 0.8738, 0.566, 0.5358], ["O", 0.4874, 0.9354, 0.5098], ["Si", 0.5255, 0.2677, 0.8269], ["O", 0.6136, 0.9132, 0.3294], ["O", 0.17, 0.6601, 0.3558], ["O", 0.5321, 0.4103, 0.8411], ["Si", 0.9619, 0.3423, 0.4825], ["H", 0.4211, 0.1524, 0.1899], ["H", 0.1156, 0.3284, 0.2166], ["H", 0.6258, 0.4804, 0.1743], ["H", 0.57, 0.5265, 0.2196], ["H", 0.898, 0.6331, 0.8269], ["H", 0.4035, 0.9084, 0.894], ["H", 0.2308, 0.2819, 0.8905], ["H", 0.6956, 0.8577, 0.8403]]}, "definitions": "The barrier for holes is the channel's valence edge less the insulator's, and that for electrons is the insulator's conduction edge less the channel's. By our own rule, the glass's valence edge passes over one filled level for every 20 anions, which in oxides usually puts it 0.2 to 0.7 eV under the highest, and with nitrogen can put it further. Its conduction edge passes over up to as many empty levels that are spread over fewer than ten atoms.", "run_times": ["r²SCAN and HSE06 on the channel in our DFT code, 2 runs (3 to 12 atoms): 8 to 30 s each on 16 vCPUs (AMD EPYC, Intel Xeon).", "melt, quench and vibrations of the glass with PET-MAD, 6 runs (120 atoms): 3,242 to 4,259 s each on 4 vCPUs (AMD EPYC).", "r²SCAN relaxation of the glass in our DFT code, 6 runs (120 atoms): 161 to 710 s each on 16 vCPUs (Intel Xeon).", "levels of the glass in our DFT code, once with HSE06 and twice with dielectric-dependent PBE0, 6 runs (120 atoms): 285 to 844 s each on 16 vCPUs (AMD EPYC, Intel Xeon).", "melt and quench of the film with PET-MAD, 16 runs (147 atoms): 1,619 to 2,814 s each on 4 vCPUs (AMD EPYC).", "relaxation of the sheet on the film with PET-MAD and D3, 16 runs (183 atoms): 581 to 711 s each on 4 vCPUs (AMD EPYC).", "r²SCAN+rVV10 relaxation of the stack in our DFT code, 16 runs (183 atoms): 52 to 337 s each on 16 vCPUs (AMD EPYC, Intel Xeon)."]}